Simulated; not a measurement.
{"formula": "Ca2PtZn", "space_group": "P4/mmm", "property": "orbital make-up of the electronic states", "method": {"name": "r²SCAN, with Löwdin's projections of the states", "program": "our DFT code", "known_error": "In our tests on 61 crystals, our DFT code and VASP agreed within 0.05 eV on a centre and 1 point on a share nine times in ten, but another choice of orbitals often changes a share by 10 to 60% of itself, and typically moves a centre by 0.1 eV, or by 0.3 for an early metal's d and 0.7 for a metal's p."}, "notes": ["Our DFT code projects the states on free atoms' orbitals, made orthogonal by Löwdin's method, and our own script averages over energy, so counts and shares are approximate.", "A shell's centre is the mean energy of the middle 80% of its filled states, over all its element's atoms, and its marks are the means around their 10% and 90% points. Its count includes its share of the bonds, so a formally empty shell has one too.", "In our tests against measurement (in arXiv:1505.05245 and arXiv:2007.11150), r²SCAN put the d states of Zn and Cd 1.6 to 3.2 eV too high.", "Energies are from the Fermi level, and states are counted down to −12 eV, or −17 for Zn 3d. A shell may have gaps between its marks, so its centre is a mean and needn't be a level. Weight in a distant band can pull a mark far out, and the centre too.", "Densities of states are of both spins, and are converged to about 5%, except beside narrow peaks and in dips. Those at the Fermi level are averaged over about 0.1 eV, so beside a steep edge they take in its tail.", "The empty d shell of Ca is projected on for the shares, and not for the counts.", "The d shell of Ca is wide enough to take in part of the neighbours' states, so its weight at the Fermi level can be too high.", "These states are calculated without spin–orbit coupling, which would split Pt 5d."], "caution": "Some of these results are doubtful; see the notes after them.", "structure": {"cell": {"a": 3.564, "c": 7.062}, "sites": [["Ca", "2g", 0, 0, 0.2336], ["Pt", "1c", 0.5, 0.5, 0], ["Zn", "1d", 0.5, 0.5, 0.5]], "relaxed_in": "r²SCAN", "starting_structure": "a guess, made by putting other elements into a known structure and scaling its cell"}, "values": {"filled_shells": {"Pt 5d": {"electrons_per_atom": 9.5, "centre_eV": -2.86, "lower_mark_eV": -3.6, "upper_mark_eV": -2.1}, "Zn 3d": {"electrons_per_atom": 10.0, "centre_eV": -7.34, "lower_mark_eV": -7.4, "upper_mark_eV": -7.3}}, "states_at_the_fermi_level_per_eV_per_atom": 0.5, "mean_states_per_eV_per_atom_in_ranges_from_the_fermi_level": {"−1.5 to 0 eV": 0.38, "−0.3 to 0 eV": 0.46, "0 to 0.3 eV": 0.55, "0 to 1.5 eV": 0.5}, "shares_at_the_fermi_level_percent": {"Ca 3d": 48, "Pt 5d": 5, "the rest": 47}, "states_at_the_fermi_level_per_eV_per_atom_of_its_element": {"Ca 3d": 0.48, "Pt 5d": 0.09, "Zn 3d": 0.005}}, "ground_state": {"method": "r²SCAN", "program": "our DFT code", "energy_above_hull_meV_per_atom": 117, "magnetic_order": "none"}, "notes_on_the_results": {"notes": ["Within 1.5 eV of the Fermi level the density of states, per eV and atom and averaged over about 0.1 eV, is highest (0.61) at +0.40 eV. Within 1.5 eV of the Fermi level it is lowest (0.20) at −1.35 eV.", "The rest of the states lies in shells that aren't named, such as most elements' outer s, or in no orbital, as between the atoms. At the Fermi level it is so large that the named shells are a poor description. Most metals' empty p shells aren't projected on, so their neighbours' counts and shares take in part of that weight.", "The remaining notes are on the crystal's structure and ground state.", "The crystal's relaxation began in space group Pmmm with 4 atoms in the primitive cell, and ended within 0.03 Å of the higher symmetry of space group P4/mmm.", "The crystal lies 117 meV per atom above another structure of this formula, one from OQMD in space group P2_1/m."]}, "run_times": {"this_property": ["Our DFT code, r²SCAN single point with density of states, 2 runs (4 atoms, 500 k-points, 3,240-point k-mesh for the density of states): 41 to 65 s each on 4 vCPUs (Intel Xeon).", "Of these, the runs added for the analysis of the shells (methods run: r²SCAN) used 4.3 vCPU-minutes.", "Of these, the runs added for the analysis of the Fermi level (methods run: r²SCAN) used 2.7 vCPU-minutes.", "A calculation may also rest on runs that weren't added for it."]}}